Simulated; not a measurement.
{"series": "Binding of C₆H₄O₂²⁻, to give Ru(III) with n × catecholate, at a net charge of +3 − 2n", "what_changes": "the number of ligands, n", "about": "These values are gathered from the members' own records, and the series may have further members that aren't given here. A pair of members is compared in the methods that have both. The methods disagree on it if two put it in opposite orders, each by more than any stated margin, and it's otherwise too close to tell if one is within that margin. Signs are counted likewise. A percentage is null where the mean size is within the margin. Agreement between methods doesn't show that they're right.", "quantities": [{"quantity": "log₁₀ K of binding, with 12 outer waters", "methods_and_checks": ["Single points in def2-TZVPD and SMD water, with any CCSD(T) in a local approximation (DLPNO) and near its basis limit, on B3LYP-D4's structures and vibrations of the lowest forms that a learned potential proposed, at 25 °C. Any CCSD(T) has ωB97M-V's outer waters. All methods share their arrangements, which scatter by about 6 kJ/mol a solute, so small differences between members may be chance. Against 553 binding constants that were measured, or follow from measured constants, ωB97M-V's values with 12 outer waters were 2.5 powers of ten off on average (50% of their mean size), with a mean error of +1.8. The other methods' average misses were: PBE0-D3(BJ) 3.3, r²SCAN-D4 2.9, CCSD(T) 2.5 (on 131). Between like-charged cases that differ only in the ion or the ligand, the 2741 changes were off by 67% of their measured mean size, and 92% of the 1754 of a power of ten or more had the right sign. Within one oxidation state, the 2708 changes were off by 67% of their measured mean size, and 92% of the 1736 of a power of ten or more had the right sign. The check of ωB97M-V, whose marks were 2 powers of ten, 50% and 85%, was missed."], "members": [{"member": "n = 1", "note": "[Ru(H₂O)₆]³⁺ + C₆H₄O₂²⁻ ⇌ [Ru(C₆H₄O₂)(H₂O)₄]⁺ + 2 H₂O.", "ωB97M-V": 22.8, "PBE0-D3(BJ)": 23.0, "r²SCAN-D4": 23.2}, {"member": "n = 2", "note": "[Ru(C₆H₄O₂)(H₂O)₄]⁺ + C₆H₄O₂²⁻ ⇌ [Ru(C₆H₄O₂)₂(H₂O)₂]⁻ + 2 H₂O.", "ωB97M-V": 20.6, "PBE0-D3(BJ)": 19.7, "r²SCAN-D4": 18.4}, {"member": "n = 3", "note": "[Ru(C₆H₄O₂)₂(H₂O)₂]⁻ + C₆H₄O₂²⁻ ⇌ [Ru(C₆H₄O₂)₃]³⁻ + 2 H₂O.", "ωB97M-V": 8.1, "PBE0-D3(BJ)": 5.8, "r²SCAN-D4": 5.0}], "agreement": {"margin": 0.5, "all methods": {"on_each_member's_sign": {"agree": 3, "disagree": 0}, "on_each_pair's_order": {"agree": 3, "disagree": 0}}, "PBE0-D3(BJ) against ωB97M-V": {"on_each_member's_sign": {"agree": 3, "disagree": 0}, "on_each_pair's_order": {"agree": 3, "disagree": 0}, "mean_difference": -1.0, "mean_absolute_difference_as_percent_of_the_mean_size": 6.6, "mean_absolute_difference_in_changes_between_members_as_percent_of_their_mean_size": 17.0}, "r²SCAN-D4 against ωB97M-V": {"on_each_member's_sign": {"agree": 3, "disagree": 0}, "on_each_pair's_order": {"agree": 3, "disagree": 0}, "mean_difference": -1.63, "mean_absolute_difference_as_percent_of_the_mean_size": 11.1, "mean_absolute_difference_in_changes_between_members_as_percent_of_their_mean_size": 23.8}}}, {"quantity": "log₁₀ K of binding, with no outer waters", "methods_and_checks": ["Single points in def2-TZVPD and SMD water, with any CCSD(T) in a local approximation (DLPNO) and near its basis limit, on B3LYP-D4's structures and vibrations of the lowest forms that a learned potential proposed, at 25 °C. Each species' form was chosen by ωB97M-V, allowing for outer waters, and so needn't be its lowest without them, or in another method. Against 553 binding constants that were measured, or follow from measured constants, ωB97M-V's values with no outer waters were 9.3 powers of ten off on average (185% of their mean size), with a mean error of +9.3. The other methods' average misses were: PBE0-D3(BJ) 10.0, r²SCAN-D4 10.1, LC-ωPBE-D3(BJ) 10.4, CCSD(T) 9.1 (on 188). Between like-charged cases that differ only in the ion or the ligand, the 2741 changes were off by 121% of their measured mean size, and 93% of the 1754 of a power of ten or more had the right sign. Within one oxidation state, the 2708 changes were off by 120% of their measured mean size, and 93% of the 1736 of a power of ten or more had the right sign. The check of ωB97M-V, whose marks were 2 powers of ten, 50% and 85%, was missed."], "members": [{"member": "n = 1", "note": "[Ru(H₂O)₆]³⁺ + C₆H₄O₂²⁻ ⇌ [Ru(C₆H₄O₂)(H₂O)₄]⁺ + 2 H₂O.", "ωB97M-V": 46.6, "PBE0-D3(BJ)": 48.1, "r²SCAN-D4": 49.6, "LC-ωPBE-D3(BJ)": 46.1}, {"member": "n = 2", "note": "[Ru(C₆H₄O₂)(H₂O)₄]⁺ + C₆H₄O₂²⁻ ⇌ [Ru(C₆H₄O₂)₂(H₂O)₂]⁻ + 2 H₂O.", "ωB97M-V": 33.4, "PBE0-D3(BJ)": 32.8, "r²SCAN-D4": 33.1, "LC-ωPBE-D3(BJ)": 34.1}, {"member": "n = 3", "note": "[Ru(C₆H₄O₂)₂(H₂O)₂]⁻ + C₆H₄O₂²⁻ ⇌ [Ru(C₆H₄O₂)₃]³⁻ + 2 H₂O.", "ωB97M-V": 20.2, "PBE0-D3(BJ)": 19.3, "r²SCAN-D4": 19.7, "LC-ωPBE-D3(BJ)": 20.5}], "agreement": {"margin": 0.5, "all methods": {"on_each_member's_sign": {"agree": 3, "disagree": 0}, "on_each_pair's_order": {"agree": 3, "disagree": 0}}, "PBE0-D3(BJ) against ωB97M-V": {"on_each_member's_sign": {"agree": 3, "disagree": 0}, "on_each_pair's_order": {"agree": 3, "disagree": 0}, "mean_difference": 0.0, "mean_absolute_difference_as_percent_of_the_mean_size": 3.0, "mean_absolute_difference_in_changes_between_members_as_percent_of_their_mean_size": 9.1}, "r²SCAN-D4 against ωB97M-V": {"on_each_member's_sign": {"agree": 3, "disagree": 0}, "on_each_pair's_order": {"agree": 3, "disagree": 0}, "mean_difference": 0.733, "mean_absolute_difference_as_percent_of_the_mean_size": 3.8, "mean_absolute_difference_in_changes_between_members_as_percent_of_their_mean_size": 13.3}, "LC-ωPBE-D3(BJ) against ωB97M-V": {"on_each_member's_sign": {"agree": 3, "disagree": 0}, "on_each_pair's_order": {"agree": 3, "disagree": 0}, "mean_difference": 0.167, "mean_absolute_difference_as_percent_of_the_mean_size": 1.5, "mean_absolute_difference_in_changes_between_members_as_percent_of_their_mean_size": 4.5}}}, {"quantity": "the product's shortest bond from the centre to that ligand, in Å", "methods_and_checks": ["B3LYP-D4 in C-PCM water, with no outer waters. Each species' form was chosen by ωB97M-V, allowing for outer waters, and so needn't be its lowest without them, or in another method."], "members": [{"member": "n = 1", "note": "In [Ru(C₆H₄O₂)(H₂O)₄]⁺.", "B3LYP-D4": 1.986}, {"member": "n = 2", "note": "In [Ru(C₆H₄O₂)₂(H₂O)₂]⁻.", "B3LYP-D4": 1.989}, {"member": "n = 3", "note": "In [Ru(C₆H₄O₂)₃]³⁻.", "B3LYP-D4": 2.04}]}]}